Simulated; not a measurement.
{"formula": "BaGa2Ge2O8", "space_group": "P2_1/c", "property": "point defect", "of": {"defect": "interstitial O"}, "method": {"name": "r²SCAN supercell at one k-point, searched from several starting structures in PBEsol, relaxed in VASP, given its energies by single points in our DFT code, corrected for its size, and set against HSE06's band edges", "program": "VASP 6.6.1 for the supercells' structures, with our DFT code for their energies, our DFT code for the band edges and the permittivity, and pydefect 0.10.1 for the correction", "known_error": "This sort of defect wasn't checked systematically, but donors' levels deeper than 0.1 eV were 0.4 eV from measured ones on average, and anion vacancies' 0.6 eV; formation energies were 0.5 eV off for Schottky and Frenkel pairs, nearly all in halides, and a like calculation of neutral oxygen vacancies was 0.8 eV off. All those tests but the oxygen vacancies' had VASP's energies for the supercells, and not our DFT code's. The cells weren't relaxed again in our DFT code, which would usually change the energies only slightly. A capture's relaxation and emission peak are more sensitive to that."}, "notes": ["Charges from +2 to −2 were calculated, in a supercell of 104 atoms whose images lie 12.8 Å apart. There, at one mean-value k-point, away from Γ, VASP relaxed 16 defect structures with PBEsol, and then, with r²SCAN, the best at each charge that the defect held. A relaxation stops, often at its first step in the second functional, once it is predicted to gain under 4 meV more in the first or 8 meV in the second, and that gain is counted. One that runs out of steps may have up to 50 meV left. The size correction (after Kumagai and Oba) uses a static permittivity of 7.1 to 7.3 by axis.", "The remaining notes are on the crystal's structure and ground state.", "The gap in r²SCAN is typically 20 to 30% too narrow, by our tests."], "caution": "Some of these results are doubtful; see the notes after them.", "values": {"host_band_gap_eV": 5.32, "stable_charges": [2, 1, 0, -1, -2], "transition_levels": [{"charges": "+2/+1", "above_valence_band_eV": 0.65, "below_conduction_band_eV": 4.67}, {"charges": "+1/0", "above_valence_band_eV": 1.28, "below_conduction_band_eV": 4.04}, {"charges": "0/-1", "above_valence_band_eV": 3.12, "below_conduction_band_eV": 2.21}, {"charges": "-1/-2", "above_valence_band_eV": 3.51, "below_conduction_band_eV": 1.81}], "formation_energy_with_fermi_level_at_valence_band_top_eV": {"+2": 0.78, "+1": 1.43, "0": 2.71, "-1": 5.83, "-2": 9.33}, "formation_energy_with_fermi_level_in_mid_gap_eV": 2.71, "growth_for_these_energies": {"favours_the_defect": "most", "chemical_potentials_from_elements_at_0_K_eV": {"O": -1.1}, "in_equilibrium_with": ["O₂ gas at 1000 K and 1 bar"]}, "opposite_growth": {"chemical_potentials_from_elements_at_0_K_eV": {"O": -2.86}, "in_equilibrium_with": ["elemental Ge", "solid Ba₃Ga₁₀GeO₂₀ (structure by analogy)", "solid BaGeO₃ from OQMD"], "adds_to_formation_energy_eV": 1.76}, "unpaired_electrons": {"+2": 0, "+1": 1, "0": 0, "-1": 1, "-2": 0}, "capture_of_a_carrier": {"charge_before": -1, "captures": "hole", "zero_phonon_line_eV": 3.11, "relaxation_energy_eV": null, "mean_phonon_energy_meV": null, "huang_rhys_factor": null, "classical_barrier_to_nonradiative_capture_eV": null, "emission_peak_if_radiative_eV": null, "emission_width_at_300_K_eV": null}}, "structure": {"cell": {"a": 8.794, "b": 9.954, "c": 9.372, "beta": 90.32}, "sites": [["Ba", "4e", 0.2499, 0.0879, 0.1087], ["Ga", "4e", 0.0712, 0.6919, 0.0615], ["Ga", "4e", 0.4328, 0.0798, 0.7288], ["Ge", "4e", 0.0628, 0.0835, 0.7355], ["Ge", "4e", 0.4386, 0.6961, 0.065], ["O", "4e", 0.006, 0.0771, 0.3027], ["O", "4e", 0.0587, 0.6336, 0.6257], ["O", "4e", 0.0629, 0.1916, 0.5898], ["O", "4e", 0.2447, 0.0879, 0.8137], ["O", "4e", 0.2609, 0.6433, 0.0065], ["O", "4e", 0.4297, 0.1906, 0.5746], ["O", "4e", 0.4411, 0.6363, 0.624], ["O", "4e", 0.4928, 0.0896, 0.2992]], "relaxed_in": "r²SCAN", "starting_structure": "a measured one from the Crystallography Open Database"}, "ground_state": {"method": "r²SCAN", "program": "our DFT code", "energy_above_hull_meV_per_atom": 0, "magnetic_order": "none"}, "notes_on_the_results": {"notes": ["Aligned by the mean electrostatic potential, HSE06's valence-band top lies 0.83 eV below r²SCAN's, and its conduction-band bottom 0.38 eV above r²SCAN's, whose gap is 4.11 eV with the supercell's settings. Unless it is said below, a deep level stays put while those edges move, so its depth changes by that edge's shift.", "The formation energies and levels are from single points in our DFT code with r²SCAN, at the same k-point, on the structures that VASP relaxed: the perfect cell's and the defect's at charges of +2, +1, 0, −1 and −2. The elements' energies are our DFT code's too, as the chemical potentials are. The structures, the spins, the orbitals that decide which states count and the relaxation that follows a capture are VASP's. So are r²SCAN's own gap and band edges above, and the energy by which the perfect crystal traps a carrier, which therefore compares only roughly with the energies here.", "At a charge of −2, it has 1 Ge at 1.93 Å and 2 Ga at 1.99 Å, and one O atom has moved 0.9 Å away from it. At a charge of −1, with one unpaired electron and 90% of the atoms' spin on two O, it has 1 Ge at 1.88 Å, 2 Ga at 1.97 to 2.24 Å and 1 O at 2.16 Å, and one O atom has moved 1.1 Å away from it. At a charge of 0, it has 1 O at 1.51 Å and 1 Ge at 1.81 Å. At a charge of +1, with one unpaired electron and 66% of the atoms' spin on one O, it has 1 O at 1.41 Å. At a charge of +2, it has 2 O at 1.48 Å.", "From its element at 0 K, whatever else that would form, it costs 1.10 eV less.", "At a charge of −1 the defect can capture a hole from the valence-band top, which frees 3.11 eV. The energy that the atoms then give to phonons is uncertain, since before they move the captured carrier may lie partly in a band, so it isn't given, and nor is what follows from it. Any error in HSE06's gap passes into these energies. The hole is taken from its band's edge, though by this method it first traps itself in this crystal, by 0.92 eV, which would lower the zero-phonon line by as much.", "O₂ is taken as no richer than at 1000 K and 1 bar, and all else is at 0 K. With the Fermi level less than 0.65 eV below the conduction-band bottom its energy is below zero, so it would form until it had pushed the Fermi level back.", "The level (+2/+1) lies inside r²SCAN's own valence band, and would leave the gap if it moved with that edge to HSE06's. By this method, the last hole at a charge of +2 is bound hardly more deeply, if at all, than one that traps itself in the perfect crystal, which gains 0.92 eV with its self-interaction avoided. So it may belong or pass to the host, and that charge may not be stable. Each charge's spin was chosen at a k-point that splits degenerate levels, and in PBEsol unless another came close there, so a higher one may be the true one. Only its likeliest places were calculated, so a lower one may have been missed. Only the nearest neighbours are listed, so longer bonds may be left out. HSE06 often makes so wide a gap too narrow, by a few tenths of an eV or, in the widest, by over 2 eV, so levels may lie further from one edge or both than is given, and one just inside the true gap may be missed. The edges' error also passes into the formation energies of charged states, and of those with a shallow or localised carrier.", "The remaining notes are on the crystal's structure and ground state.", "An estimate puts this formula's other structure higher. It rests on a stored DFT result in our DFT code's r²SCAN+rVV10, shifted by a fit to the scale of our DFT code's r²SCAN. Only the shift depends on a structure that a learned potential relaxed."]}, "run_times": {"this_property": ["Our DFT code, r²SCAN single point (52 atoms, 16 k-points): 18 s on 16 vCPUs (AMD EPYC).", "Our DFT code, r²SCAN single point, 6 runs (1 k-point): from 57 s (105 atoms, charged cell) to 2.5 min (105 atoms, spin-polarised, charged cell) on 4 vCPUs (Intel Xeon), summing to 9.1 min.", "Our DFT code, HSE06 single point with band energies (52 atoms, 8 k-points, bands at 1 k-point): 3.6 min on 32 vCPUs (AMD EPYC).", "Our DFT code, r²SCAN single point with band energies (52 atoms, 24 k-points, bands at 4 k-points): 23 s on 16 vCPUs (AMD EPYC).", "Our DFT code, r²SCAN DFPT Γ-point phonons, permittivity and Born charges with their ground state (52 atoms, 16 k-points, further k-points of its own for the field's response): 4.8 min on 16 vCPUs (AMD EPYC).", "pydefect, finite-size charge corrections, 16 runs: 2 to 3 s each on 4 vCPUs (AMD EPYC), summing to 42 s.", "Its runs, timed or not, include those on the perfect crystal, and any on an element, but not those behind its hull of competing phases."]}}